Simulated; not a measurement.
{"formula": "Ag2FeGeS4", "space_group": "I-4", "property": "lattice thermal conductivity", "of": {"temperature_K": 300}, "method": {"name": "the phonons' Boltzmann equation with three-phonon, four-phonon and isotope scattering but none by spins, and wave-like tunnelling between branches, on forces from r²SCAN", "program": "The DFT code, phono3py 4.13 and FourPhonon 1.3, with our own scripts for the force constants", "known_error": "In our test of r²SCAN near 300 K on 7 crystals with such strongly damped phonons, it was typically a factor of 1.4 from the measured value, and mostly too low. None of those was a metal or a magnet, or held hydrogen."}, "notes": ["The crystal is taken as perfectly ordered, and any mixing of its elements on one kind of site, as in a solid solution, would usually lower the conductivity, and greatly if their masses differ widely.", "The conductivity is a mean over directions, for the perfect lattice as it is at 0 K, whether or not that survives to this temperature.", "The force constants were fitted to the forces in 86 randomly displaced supercells, with Born charges found by perturbation theory with PBEsol+U, on the crystal as relaxed in that, with a U of 3.5 eV on Fe.", "The strongest bonds set the cubic forces' share, which says little of a loosely held atom.", "The carriers' medians are weighted by the heat that each mode carries, and that of the free path needn't be the product of the other two. These medians follow whichever modes still carry the heat, so more scattering can raise them.", "Branches are counted from the lowest at each wavevector.", "The phonons' mesh has 1,210 wavevectors, and a listed mode's share of the heat is that of all its equivalent wavevectors together. The modes nearest Γ also stand for the longer waves that the mesh misses, so their shares, and those of the lowest frequencies, depend on the mesh. The four-phonon rates are sampled at random, so the lifetime and share of a mode that is scattered mostly that way can be far off.", "Tunnelling between branches is in the conductivity, and is left out of the shares of the heat and of the medians.", "An element's sites are numbered in the order in which the structure lists them.", "The heat capacity and the diffusivity too are the vibrations' alone.", "Wavevectors q are in the reciprocal axes of the conventional cell.", "The remaining notes are on the crystal's structure and ground state.", "r²SCAN can choose the wrong magnetic order, or give one to a crystal that really has none."], "caution": "Some of these results are doubtful; see the notes after them.", "values": {"conductivity_W_per_m_K": 0.89, "conductivity_by_axis_W_per_m_K": {"a": 0.92, "b": 0.92, "c": 0.83}, "isotopically_pure_conductivity_W_per_m_K": 0.89, "conductivity_in_100_nm_grains_W_per_m_K": 0.71, "conductivity_by_axis_within_one_100_nm_grain_W_per_m_K": {"a": 0.74, "b": 0.74, "c": 0.65}, "frequency_below_which_heat_is_carried_in_100_nm_grains_cm-1": {"50%": 34, "90%": 124}, "percent_of_heat_by_the_lowest_three_branches_in_100_nm_grains": 61, "lattice_thermal_diffusivity_mm2_per_s": 0.5, "isochoric_heat_capacity_MJ_per_m3_K": 1.77, "heat_carriers": {"median_free_path_nm": 14, "median_speed_km_per_s": 1.6, "median_lifetime_ps": 8.8, "percent_of_heat_capacity_that_carries_half_the_heat": 0.65}, "frequency_below_which_heat_is_carried_cm-1": {"50%": 28, "90%": 116}, "percent_of_heat_by_frequency_cm-1": {"0 to 20": 26, "20 to 40": 40, "40 to 60": 15, "60 to 80": 4, "80 to 100": 1, "100 to 120": 6, "120 to 140": 3, "140 to 160": 1, "over 160": 5}, "percent_of_heat_by_branch": {"1": 25, "2": 28, "3": 16, "4": 4, "5": 7, "6": 4, "7 to 24": 16}, "modes_that_carry_the_most_heat": [{"branch": 2, "at": "q = (1/11, 0, 0)", "equivalent_wavevectors": 4, "frequency_cm-1": 12, "speed_km_per_s": 2.3, "lifetime_ps": 78, "percent_of_heat": 7.2}, {"branch": 3, "at": "q = (1/11, 0, 0)", "equivalent_wavevectors": 4, "frequency_cm-1": 22, "speed_km_per_s": 4.1, "lifetime_ps": 18, "percent_of_heat": 5.4}, {"branch": 3, "at": "q = (0, 0, 1/5)", "equivalent_wavevectors": 2, "frequency_cm-1": 25, "speed_km_per_s": 3.7, "lifetime_ps": 32, "percent_of_heat": 5.0}, {"branch": 1, "at": "q = (1/11, 0, 1/5)", "equivalent_wavevectors": 8, "frequency_cm-1": 13, "speed_km_per_s": 1.5, "lifetime_ps": 54, "percent_of_heat": 4.4}, {"branch": 2, "at": "q = (1/11, 0, 1/5)", "equivalent_wavevectors": 8, "frequency_cm-1": 20, "speed_km_per_s": 2.1, "lifetime_ps": 18, "percent_of_heat": 2.8}, {"branch": 1, "at": "q = (1/11, 0, 0)", "equivalent_wavevectors": 4, "frequency_cm-1": 11, "speed_km_per_s": 2.0, "lifetime_ps": 37, "percent_of_heat": 2.7}, {"branch": 1, "at": "q = (1/11, 1/11, 1/5)", "equivalent_wavevectors": 8, "frequency_cm-1": 17, "speed_km_per_s": 1.6, "lifetime_ps": 22, "percent_of_heat": 1.7}, {"branch": 2, "at": "q = (2/11, 0, 0)", "equivalent_wavevectors": 4, "frequency_cm-1": 24, "speed_km_per_s": 2.0, "lifetime_ps": 30, "percent_of_heat": 1.6}], "heat_capacity_weighted_anharmonic_linewidth_percent_of_frequency": 4.2, "cubic_forces_at_classical_thermal_displacements_percent_of_harmonic": 22, "four_phonon_percent_of_heat_carrying_phonons_scattering": 30, "tunnelling_percent_of_conductivity": 15}, "structure": {"cell": {"a": 5.688, "c": 10.59}, "sites": [["Ag", "2a", 0, 0, 0], ["Ag", "2c", 0, 0.5, 0.25], ["Fe", "2b", 0, 0, 0.5], ["Ge", "2d", 0, 0.5, 0.75], ["S", "8g", 0.2086, 0.2564, 0.6264]], "relaxed_in": "r²SCAN", "starting_structure": "a calculated one from the Open Quantum Materials Database"}, "ground_state": {"method": "r²SCAN", "program": "dft", "energy_above_hull_meV_per_atom": 0, "magnetic_order": "antiferromagnetic"}, "notes_on_the_results": {"notes": ["The forces are those of the antiferromagnetic state that was calculated, at 0 K. Its spins then have less symmetry than the crystal, so the fit averages the force constants over their domains, and misses the harmonic forces by 0.9%. Heat that the spins carry is left out, and so is their scattering of phonons. That scattering would lower the lattice's part, above all where the spins are disordered. In our test at 300 K, MnF₂, MnO and MnTe, and NiO and Fe₂O₃ with a U, came out at 0.7 to 1.4 times their measured conductivities, but Cr₂O₃ at 3.4 times.", "The conductivity would be 46% higher without four-phonon scattering, and unchanged in the relaxation-time approximation.", "Our own correction for the longest sound waves, which phono3py's mesh samples poorly, gives 13% of the conductivity.", "The grains' walls are taken to scatter every phonon. The conductivity in grains includes 0.13 W/(m K) of tunnelling, which was calculated again with the walls' scattering added to the modes' widths. The values by axis within one grain include tunnelling.", "Tunnelling isn't calculated again for the mean values without four-phonon scattering and with one isotope of each element, but is held at 0.13 W/(m K).", "By the fitted force constants, the lowest optical mode at Γ is 37 cm⁻¹, moving the atoms mostly perpendicular to c, with 83% of its kinetic energy on Ag (43% on Ag2 and 39% on Ag1) and 13% on S; and the lowest mode of the waves that double the cell, at q = (1/2, 0, 1/2), is 33 cm⁻¹, with 69% of its kinetic energy on Ag (36% on Ag1 and 33% on Ag2) and 17% on S. Under 40 cm⁻¹ the fit can be off by tens of cm⁻¹, and can hide a weak instability. A mode can be low because its atoms are heavy, so these shares needn't show which atom is held most loosely.", "At 300 K its phonons are strongly damped. Heat then also shifts their frequencies, which is left out, and can change the value by a third or more.", "A separate calculation of its harmonic spectrum, by frozen waves, found no imaginary mode at its own wavevectors.", "The remaining notes are on the crystal's structure and ground state.", "Without a U, the gap in r²SCAN of a compound with moments on an open d shell can be several times too narrow."]}, "run_times": {"this_property": ["Drawing of randomly displaced supercells: 1 s on 4 vCPUs (AMD EPYC).", "r²SCAN single point, 90 runs (spin-polarised): from 18 s (48 atoms, 6 k-points) to 86 s (80 atoms, 12 k-points) on 16 vCPUs (AMD EPYC), summing to 59 min.", "PBEsol+U single point, 4 runs (16 atoms, spin-polarised): from 11 s (18 k-points, light settings) to 22 s (32 k-points) on 4 vCPUs (AMD EPYC), summing to 59 s.", "PBEsol+U single point (16 atoms, 126 k-points, spin-polarised): 26 s on 16 vCPUs (AMD EPYC).", "PBEsol+U search for the lowest filling of the orbitals, 2 runs (16 atoms, 12 k-points, spin-polarised, light settings): 21 to 26 s each on 4 vCPUs (AMD EPYC).", "PBEsol+U relaxation (16 atoms, 32 k-points, spin-polarised, 5 steps): 14 s on 16 vCPUs (AMD EPYC).", "PBEsol+U single point with band energies, 2 runs (16 atoms, 126 k-points, spin-polarised): 21 s (bands at 14 k-points) and 46 s (bands at 115 k-points) on 16 vCPUs (AMD EPYC).", "PBEsol+U DFPT permittivity and Born charges with their ground state (16 atoms, 80 k-points, 168-point k-mesh for the density and further k-points of its own for the field's response, spin-polarised): 7.7 min on 16 vCPUs (AMD EPYC).", "phono3py and FourPhonon, phonon Boltzmann transport with three-phonon scattering and randomly sampled four-phonon processes, after a fit of force constants to given forces (8 atoms, 1,210 three-phonon q-points): 2.8 min on 16 vCPUs (AMD EPYC).", "Together these used 19 vCPU-hours."]}}